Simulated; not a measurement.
{"formula": "Sc2CrRe3", "space_group": "R-3m", "property": "Bader charges", "method": {"name": "r²SCAN, with Bader's analysis of the density", "program": "our DFT code", "known_error": "In our tests on over 100 crystals, our DFT code's and VASP's mean charges of an element differed by 0.01 e in the median, and by about 0.3 e at most, in perchlorates, where our DFT code's match a calculation with all the electrons."}, "notes": ["A Bader charge is not an oxidation state: in a salt it's usually smaller, and in an alloy it also counts how the atoms share the space.", "Our own script averages the atoms' charges, and gives any maximum of the density on a bond between two like atoms of a non-metal or metalloid to those atoms.", "Electrons between the atoms, as in an electride, count as an atom's unless the density has a maximum there.", "The values leave out spin–orbit coupling.", "The remaining notes are on the crystal's structure and ground state.", "r²SCAN puts the magnetic metals Cr, Fe and Co too low in energy beside many of their compounds, so one that has been made can seem unstable, most of all where that element is among its competing phases.", "r²SCAN can give a metal moments that are too large, or that the real one lacks, and can choose the wrong order."], "structure": {"cell": {"a": 5.192, "c": 12.94}, "sites": [["Sc", "6c", 0, 0, 0.3762], ["Cr", "3a", 0, 0, 0], ["Re", "9d", 0.5, 0, 0.5]], "relaxed_in": "r²SCAN", "starting_structure": "a calculated one from the Alexandria database"}, "values": {"mean_charges_e": {"Sc": 1.56, "Cr": 0.27, "Re": -1.13}, "mean_basin_volumes_Å3": {"Sc": 10.7, "Cr": 13.3, "Re": 22.0}}, "ground_state": {"method": "r²SCAN", "program": "our DFT code", "energy_above_hull_meV_per_atom": 19, "magnetic_order": "antiferromagnetic"}, "run_times": {"this_property": ["Our DFT code, r²SCAN single point with Bader charges (12 atoms, 500 k-points, spin-polarised): 28 s on 16 vCPUs (Intel Xeon)."]}}